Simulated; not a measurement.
{"formula": "Zr5GeSb3", "space_group": "P6_3/mcm", "property": "electron–phonon coupling and superconductivity", "method": {"name": "Harmonic phonons and their coupling to the electrons by linear response in r²SCAN, without spin–orbit coupling, and then the isotropic Eliashberg equations, with an assumed μ* of 0.13, the conventional value (arXiv:cond-mat/9604124), which we take at the phonons' root mean square energy", "program": "dft", "known_error": "In our tests on 39 superconductors it gave 0.3 to 5.5 times the measured transition temperature, and typically 1.3 times, on 20 its λ was typically 1.5 times the value inferred from experiment, and a few metals that hardly superconduct, or don't, got transitions of up to 12 K."}, "notes": ["The mesh of phonons stands for a supercell 12 Å wide. The electrons' smearing of 0.4 eV, with which the phonons were calculated, can hide a weak charge-density wave. For the sums over the Fermi surface, the phonons and their coupling were interpolated onto a much denser mesh.", "A transition temperature of zero means that none was found down to 0.1 K.", "Our own script gets the gap at 0 K, which is Δ and not 2Δ, from the isotropic transition by Mitrović's fit, the coherence length from that gap, and the penetration depth from λ and the plasma energy, as means over directions for a crystal without defects."], "caution": "Some of these results are doubtful; see the notes after them.", "structure": {"cell": {"a": 8.666, "c": 5.867}, "sites": [["Zr", "4d", "1/3", "2/3", 0], ["Zr", "6g", 0.2643, 0, 0.25], ["Ge", "2b", 0, 0, 0], ["Sb", "6g", 0.6057, 0, 0.25]], "relaxed_in": "r²SCAN", "starting_structure": "a calculated one from the Materials Project"}, "values": {"electron_phonon_coupling_lambda": 0.39, "lambda_by_the_element_that_moves": {"Zr": 0.22, "Ge": 0.04, "Sb": 0.14}, "three_lowest_branches_share_of_lambda_percent": 8, "most_strongly_coupled_share_of_the_zone_that_gives_half_of_lambda_percent": 45, "superconducting_temperature_K": 0.25, "superconducting_temperature_at_other_mu_star_K": {"0.10": 0.63, "0.16": 0}, "superconducting_temperature_anisotropic_K": 0.31, "superconducting_temperature_by_mcmillans_formula_K": 0.29, "superconducting_temperature_by_allen_and_dynes_formula_K": 0.29, "superconducting_gap_meV": 0.038, "london_penetration_depth_nm": 84, "coherence_length_nm": 1400, "sommerfeld_coefficient_with_phonon_enhancement_mJ_per_K2_per_mol_of_formula_units": 14, "states_of_both_spins_at_fermi_level_per_eV_per_atom": 0.47, "plasma_energy_eV": 2.8, "root_mean_square_fermi_speed_1e6_m_per_s": 0.36, "coupling_weighted_logarithmic_mean_phonon_energy_meV": 16, "coupling_weighted_root_mean_square_phonon_energy_meV": 18, "lambda_times_mean_square_phonon_energy_meV2": 130, "phonon_energy_below_which_half_of_lambda_lies_meV": 17, "highest_phonon_energy_meV": 34}, "ground_state": {"method": "r²SCAN", "program": "dft", "energy_above_hull_meV_per_atom": 0, "magnetic_order": "none"}, "notes_on_the_results": {"notes": ["The anisotropic transition temperature is from equations that let the gap vary over the Fermi surface, and follow the density of states away from the Fermi level. At a quarter of that temperature, the middle 90% of the states at the Fermi level have gaps of 0.036 to 0.057 meV, a spread of 46% of their mean. With a transition under 1 K, that spread is unsure, and isn't among the values.", "With an eighth of the points on the mesh for the Fermi surface, λ comes out 1% higher, and the transition within 0.1 K. The full mesh's density of states is within 3% of the converged one. The phonons' own mesh wasn't refined."]}, "run_times": {"this_property": ["r²SCAN single point (18 atoms, 36 k-points): 13 s on 4 vCPUs (AMD EPYC).", "r²SCAN single point (18 atoms, 324 k-points): 12 s on 16 vCPUs (AMD EPYC).", "r²SCAN relaxation (18 atoms, 175 k-points, 2 steps): 12 s on 16 vCPUs (AMD EPYC).", "r²SCAN DFPT electron–phonon coupling with its ground state, Boltzmann resistivity and Eliashberg equations (18 atoms, 6×6×6 k-mesh, 2×2×2 q-mesh, 14×14×14 fine k- and q-mesh): 29 min on 60 vCPUs (Intel Xeon).", "Together these used 29 vCPU-hours."]}}